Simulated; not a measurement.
{"formula": "Tl4Pa3NbO12", "space_group": "Im-3m", "property": "refractive index and optical absorption", "method": {"name": "r²SCAN by independent particles, moved to HSE06's gap, without excitons, local fields, phonons or spin–orbit coupling", "program": "dft", "known_error": "In our tests on 54 crystals with direct gaps over 1.2 eV, it missed the refractive index measured below the gap by 3% on average, while Abbe numbers were about a quarter too high, and absorption near the edge was often only half the measured."}, "notes": ["If p, d or f levels of Tl and Pa form a band edge, spin–orbit coupling mixes them, which can brighten a weak or forbidden transition, though not one that parity forbids. r²SCAN misplaces the f levels of Pa, so the transitions from or to them are unreliable.", "The onsets share the error of HSE06's gap. In our three tests on gaps that end in an empty f level, HSE06 without spin–orbit coupling lay 0 to 1.1 eV above the measured optical gap.", "The remaining notes are on the crystal's structure and ground state.", "Few compounds of Pa have been made, so a missing competing phase is likelier than usual.", "Where empty 5f levels set the gap, that in r²SCAN can be far narrower than a hybrid functional's, and we haven't tested it against measurement.", "With spin–orbit coupling a gap in r²SCAN is usually too narrow, so it needn't be nearer the real one than the gap without."], "caution": "Some of these results are doubtful; see the notes after them.", "structure": {"cell": {"a": 8.592}, "sites": [["Tl", "8c", 0.25, 0.25, 0.25], ["Pa", "6b", 0, 0.5, 0.5], ["Nb", "2a", 0, 0, 0], ["O", "12d", 0.25, 0, 0.5], ["O", "12e", 0.237, 0, 0]], "relaxed_in": "r²SCAN", "starting_structure": "a calculated one from the Alexandria database"}, "values": {"refractive_index_at_long_wavelengths": 2.35, "electronic_permittivity": 5.5, "refractive_index_at_589_nm": 2.44, "abbe_number": 20, "onset_of_direct_absorption_at_1_per_μm_eV": 3.89, "onset_above_band_gap_eV": 0.39, "onset_of_direct_absorption_at_10_per_μm_eV": 4.18, "direct_absorption_at_589_nm_per_μm": 0, "efficiency_of_an_ideal_solar_cell_0.5_μm_thick_by_direct_absorption_percent": 0.2}, "ground_state": {"method": "r²SCAN", "program": "dft", "energy_above_hull_meV_per_atom": 32, "magnetic_order": "none"}, "notes_on_the_results": {"notes": ["Every transition is moved up by 0.97 eV, which makes the least direct gap 3.75 eV, as in HSE06. The band gap in HSE06 is 3.50 eV, and without phonons nothing is absorbed between the two. The calculated cell is nearly 4 copies of a smaller one, whose bands it folds together, so the least direct gap here may be an indirect gap of that smaller cell.", "The transition across r²SCAN's least direct gap, at H in this cell's folded zone, is forbidden or nearly so: its Kane energy 2|p|²/m is under 0.01 eV. The first transition at that point whose mean Kane energy is 1 eV or more lies 0.32 eV higher.", "Up to 11 eV, the mean ε₂, smoothed by 0.1 eV, has peaks of 7.6 at 5.2 eV, 7.2 at 7.2 eV, 7.2 at 8.6 eV and 6.7 at 9.7 eV.", "Spin–orbit coupling, which is left out, narrows the band gap by 0.12 eV, and may move the onsets by as much."]}, "run_times": {"this_property": ["HSE06 single point with band energies (20 atoms, 3×3×3 k-mesh, bands at 4 k-points): 89 s on 16 vCPUs (Intel Xeon).", "r²SCAN single point with independent-particle optics (20 atoms, 4×4×4 k-mesh, 195 bands, k·p interpolation between the k-points): 98 s on 4 vCPUs (Intel Xeon).", "r²SCAN single point with independent-particle optics (20 atoms, 4×4×4 k-mesh, 1 k-point for the optics, 75 empty bands): 32 s on 4 vCPUs (Intel Xeon).", "Together these used 32 vCPU-minutes."]}}